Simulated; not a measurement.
{"material": "amorphous Ta₅₄Hf₃₈Al₈ oxide", "family": "amorphous high-κ oxides", "design": {"base": "Ta", "second": "Al", "second_percent": 8, "third": "Hf", "third_percent": 38, "fourth": null, "fourth_percent": 0, "nitrogen": 0}, "nominal_atomic_percent": {"Al": 2.48, "Hf": 11.76, "O": 69.04, "Ta": 16.72}, "method": "The learned potential PET-MAD-S 1.6 cooled 6 melts of about 99 atoms (starting temperature 4300 to 4500 K) at 94 to 99 K/ps, with its pressure corrected to DFT's, to 45% of their starting temperature, and then to 300 K in a few ps. r²SCAN+rVV10 then relaxed each glass's atoms and volume at 0 K. Springs kept the hot anions from pairing. So fast a quench leaves more disorder than a real glass has, and the composition may really crystallise or unmix. VASP then calculated the cells in r²SCAN+rVV10 at one k-point, without spin. A cell counts as relaxed if no force is over 0.15 eV/Å. A learned potential proposes how the ions follow a strain or a field, and directions in which it slides are pinned. That can leave one cell's modulus a fifth too high. The moduli are Voigt's averages, an upper bound. Neighbours are counted within 1.32 times the cation's usual distance to its three nearest anions, and their means are over the cations. The mean bond length averages each kind of bond's median. The formation energy is from the elements' crystals and molecules, whose runs had their own cutoff and k-meshes, with no correction. The electrons' responses are plain r²SCAN's. The spectrum is of independent electrons on a finer mesh, with the empty bands raised by HSE06's shift. Tauc's line is fitted where α is 30,000 to 200,000 per cm, and no gap is given where it ends well below the cells' lowest transitions. The index is at 633 nm, from ε∞ in a finite field, with that spectrum's dispersion.", "check_against_measurements": {"summary": "Against measurements on dense films and bulk glasses of oxides and oxynitrides, this method's mean error, and its root-mean-square error in a change, were: density 1% low and 5% (45 cases); Young's modulus 18% low and 21% (29 cases); index 1% high and 3% (34 cases); dielectric constant κ 3% low and 37% (76 cases); Tauc gap 13% low and 23% (31 cases, and 1 with no value). Over amorphous materials of all sorts, they were 1% high and 2% for 50 bond lengths, and 1% high and 13% for 53 coordination numbers. No formation energy or thermal conductivity was compared.", "properties": {"density": {"bar": "met", "least_change_taken_as_resolved": "12%"}, "Young's modulus": {"bar": "missed, with an error in a change of 21% (23% among films), against a bar of 11% and 64% for predicting no change", "least_change_taken_as_resolved": "26%"}, "refractive index": {"bar": "missed, with an error in a change of 4.1% among films, against a bar of 3.5% and 19% for predicting no change", "least_change_taken_as_resolved": "7%"}, "dielectric constant κ": {"bar": "missed, with an error in a change of 37% (45% among films), against a bar of 15% and 90% for predicting no change", "least_change_taken_as_resolved": "57%"}, "Tauc gap": {"bar": "missed, with an error in a change of 23%, against a bar of 9% and 39% for predicting no change", "least_change_taken_as_resolved": "26%"}, "mean bond length": {"bar": "missed, with an error in a change of 2.7% among films, against a bar of 2% and 22% for predicting no change", "least_change_taken_as_resolved": "4%"}, "mean coordination number": {"bar": "missed, with an error in a change of 13% (15% among films), against a bar of 10% and 69% for predicting no change", "least_change_taken_as_resolved": "17%"}}}, "density_g_per_cm3": {"mean": 7.887, "standard_error": 0.07, "cells": 6}, "youngs_modulus_gpa": {"mean": 107.896, "standard_error": 5.626, "cells": 5}, "refractive_index": {"mean": 2.053, "standard_error": 0.011, "cells": 4}, "static_dielectric_constant": {"mean": 17.499, "standard_error": 0.508, "cells": 4}, "tauc_gap_ev": {"mean": 4.843, "standard_error": 0.023, "cells": 4}, "mean_coordination": {"mean": 5.826, "standard_error": 0.042, "cells": 6}, "mean_bond_length_angstrom": {"mean": 2.016, "standard_error": 0.003, "cells": 6}, "formation_energy_ev_per_atom": {"mean": -3.275, "standard_error": 0.002, "cells": 6}, "reuss_lower_bound_on_youngs_modulus_gpa": 96.73, "neighbours": {"Al": {"O": {"number": 4.533, "median_distance_angstrom": 1.808}}, "Hf": {"O": {"number": 6.229, "median_distance_angstrom": 2.097}}, "O": {"Al": {"number": 0.166, "median_distance_angstrom": 1.808}, "Hf": {"number": 1.063, "median_distance_angstrom": 2.097}, "Ta": {"number": 1.385, "median_distance_angstrom": 1.979}}, "Ta": {"O": {"number": 5.737, "median_distance_angstrom": 1.979}}}, "spectrum": {"note": "Near and below the gap it includes the defect states that so fast a quench leaves.", "photon_energy_ev": [3.8, 4.3, 4.8, 5.3, 5.8, 6.3, 6.8, 7.3, 7.8], "epsilon_2": [0.0, 0.0, 0.022, 0.419, 1.595, 3.189, 4.212, 4.742, 4.93]}, "notes_on_the_results": {"remarks": ["Cell 4 gave no elastic constants. They came out unstable, which this method's noise can cause.", "HSE06's highest filled and lowest empty levels at Γ, which may be a defect's, lie 4.64, 4.84, 4.72, 5.03 eV apart in the cells. It puts the six levels on each side of the gap 1.08 eV further apart, on average, than r²SCAN does.", "Tauc's line is fitted to the cells' mean r²SCAN spectrum of independent electrons, raised by that much, where α is 30,000 to 200,000 cm⁻¹. α first reaches 10,000 cm⁻¹ at 5.05 eV and 100,000 cm⁻¹ at 5.60 eV.", "The cells' own indices are 2.046, 2.043, 2.086, 2.036, and those cells' mean density is 7.871 g/cm³."]}, "run_times": ["melt and quench on the learned potential PET-MAD-S 1.6 (with VASP's single points, to correct its pressure), 6 runs (97 to 103 atoms): 3,102 to 7,349 s each on 4 vCPUs (AMD EPYC, Intel Xeon).", "r²SCAN+rVV10 relaxation in VASP, 6 runs (97 to 103 atoms): 661 to 1,888 s each on 16 vCPUs (AMD EPYC, Intel Xeon).", "r²SCAN response to a field in VASP, 4 runs (97 to 103 atoms): 1,210 to 3,413 s each on 16 vCPUs (AMD EPYC, Intel Xeon).", "r²SCAN+rVV10 force constants in VASP, 4 runs (97 to 103 atoms): 514 to 1,191 s each on 16 vCPUs (AMD EPYC, Intel Xeon).", "r²SCAN+rVV10 elastic constants in VASP, 5 runs (97 to 103 atoms): 893 to 1,641 s each on 16 vCPUs (AMD EPYC, Intel Xeon).", "HSE06 levels in VASP, 4 runs (97 to 103 atoms): 217 to 284 s each on 16 vCPUs (AMD EPYC, Intel Xeon).", "r²SCAN optical spectrum in VASP, 4 runs (97 to 103 atoms): 466 to 1,206 s each on 16 vCPUs (AMD EPYC, Intel Xeon).", "r²SCAN+rVV10 elastic constants in VASP, with no result: 1,254 s on 16 vCPUs (AMD EPYC)."]}